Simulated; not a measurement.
{"formula": "Al(NO3)(SeO4)·7H2O", "space_group": "P-1", "property": "Bader charges", "method": {"name": "r²SCAN+rVV10, with Bader's analysis of the density", "program": "our DFT code", "known_error": "In our tests on over 100 crystals, our DFT code's and VASP's mean charges of an element differed by 0.01 e in the median, and by about 0.3 e at most, in perchlorates, where our DFT code's match a calculation with all the electrons."}, "notes": ["Sites are numbered by element in the order of the structure's list, and are given only where an element's atoms differ by 0.05 e or more.", "A Bader charge is not an oxidation state: in a salt it's usually smaller, and in an alloy it also counts how the atoms share the space.", "Our own script averages the atoms' charges, and gives any maximum of the density on a bond between two like atoms of a non-metal or metalloid to those atoms.", "The remaining notes are on the crystal's structure and ground state.", "In a crystal of molecules, the gap in r²SCAN+rVV10 was typically 35 to 45% narrower than by G₀W₀ in our tests."], "structure": {"cell": {"a": 5.978, "b": 7.777, "c": 12.106, "alpha": 91.19, "beta": 101.79, "gamma": 96.27}, "sites": [["N", "2i", 0.2009, 0.2538, 0.4568], ["H", "2i", 0.0966, 0.053, 0.1302], ["H", "2i", 0.1331, 0.9838, 0.8196], ["H", "2i", 0.1374, 0.4925, 0.9191], ["H", "2i", 0.1523, 0.3099, 0.9793], ["H", "2i", 0.1705, 0.5029, 0.3515], ["H", "2i", 0.1957, 0.2338, 0.6484], ["H", "2i", 0.2223, 0.0034, 0.356], ["H", "2i", 0.2785, 0.8327, 0.4247], ["H", "2i", 0.2779, 0.3911, 0.7422], ["H", "2i", 0.3094, 0.6519, 0.576], ["H", "2i", 0.3136, 0.4941, 0.2556], ["H", "2i", 0.3207, 0.8441, 0.6147], ["H", "2i", 0.3381, 0.7637, 0.0703], ["H", "2i", 0.464, 0.8929, 0.1779], ["Al", "2i", 0.0895, 0.7549, 0.2181], ["Se", "2i", 0.4547, 0.7457, 0.848], ["O", "2i", 0.01, 0.0382, 0.8457], ["O", "2i", 0.0662, 0.371, 0.9159], ["O", "2i", 0.1709, 0.2001, 0.3561], ["O", "2i", 0.1785, 0.2802, 0.7239], ["O", "2i", 0.1836, 0.5468, 0.2764], ["O", "2i", 0.2068, 0.4125, 0.4789], ["O", "2i", 0.2248, 0.1491, 0.534], ["O", "2i", 0.2528, 0.8805, 0.3476], ["O", "2i", 0.279, 0.1994, 0.0829], ["O", "2i", 0.287, 0.691, 0.9371], ["O", "2i", 0.2958, 0.7667, 0.5484], ["O", "2i", 0.3498, 0.7913, 0.1518], ["O", "2i", 0.365, 0.9146, 0.7784], ["O", "2i", 0.4429, 0.5808, 0.7586]], "relaxed_in": "r²SCAN+rVV10", "starting_structure": "a calculated one from the Materials Project"}, "values": {"mean_charges_e": {"N": 0.9, "H": 0.66, "Al": 2.62, "Se": 2.97, "O": -1.12}, "charges_of_unlike_sites_e": {"H1": 0.66, "H2": 0.66, "H3": 0.66, "H4": 0.66, "H5": 0.66, "H6": 0.67, "H7": 0.66, "H8": 0.68, "H9": 0.66, "H10": 0.62, "H11": 0.66, "H12": 0.63, "H13": 0.66, "H14": 0.66, "O1": -1.36, "O2": -1.36, "O3": -0.57, "O4": -1.38, "O5": -1.36, "O6": -0.58, "O7": -0.56, "O8": -1.39, "O9": -1.14, "O10": -1.14, "O11": -1.22, "O12": -1.36, "O13": -1.13, "O14": -1.14}, "mean_basin_volumes_Å3": {"N": 5.4, "H": 1.6, "Al": 3.1, "Se": 8.7, "O": 16.7}}, "ground_state": {"method": "r²SCAN+rVV10", "program": "our DFT code", "energy_above_hull_meV_per_atom": 0, "magnetic_order": "none"}, "run_times": {"this_property": ["Our DFT code, r²SCAN+rVV10 single point with Bader charges (62 atoms, 84 k-points): 26 s on 16 vCPUs (AMD EPYC)."]}}